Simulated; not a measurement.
{"formula": "CaAu4Al8Si", "space_group": "I4/mmm", "property": "optical response and colour of a metal", "method": {"name": "r²SCAN", "program": "dft", "known_error": "In our tests on 21 metals, its reflectance near 633 nm missed the measured one by 4 percentage points in the median, but by 19 to 28 in copper, TiN and AuAl₂, and in an earlier test by 38 in VN."}, "notes": ["The spectrum is that of independent particles, without local fields or spin–orbit coupling. The free electrons' damping isn't calculated, but taken as 0.1 eV. The transitions between bands are smeared by 0.1 eV, and their lifetimes, which would smooth peaks and dips, are left out.", "A reflectance is a flat surface's at normal incidence, and the colour is that of its mirror reflection in daylight. They and ε are means over polarisations. The film is free-standing and has that mean ε, and the sunlight is AM1.5G. The sphere is far smaller than the wavelength, and a value for a range is a mean over photon energy. The dip is the lowest clear local minimum from 390 to 750 nm, and its place is only rough.", "r²SCAN puts the filled d bands of Au too high, so any transitions from them begin too low, in a true metal by some tenths of an eV.", "The lowest plasmon is taken as the first energy at which ε₁ rises through zero with an ε₂ under 2, or under 5 if that zero is sharp. The strongest peak of energy loss can lie far higher. Over 8 eV ε₁ often grazes zero, so the plasmon can be many eV wide, and another zero could have counted. Its energy hasn't been tested against measurement."], "values": {"unscreened_plasma_energy_of_free_electrons_eV": 4.43, "least_unscreened_plasma_energy_over_polarisations_eV": 3.05, "polarisation_of_plasmon_and_onset": "across c", "lowest_plasmon_eV": 15.32, "interband_onset_eV": null, "reflectance_percent": {"450 nm": 45, "550 nm": 36, "633 nm": 35, "650 nm": 40}, "permittivity_at_633_nm": {"ε1": 0.38, "ε2": 6.6}, "dip_in_reflectance": {"wavelength_nm": 620, "reflectance_percent": 33}, "interband_ε2": {"0.5 eV": 122, "0.75 eV": 56, "1 eV": 26, "1.25 eV": 14, "1.5 eV": 9.2, "2 eV": 6.9, "3 eV": 17, "5 eV": 6.6}, "colour_CIELAB": {"L*": 67, "a*": 2, "b*": -9, "C*": 9}, "sunlight_absorbed_by_an_opaque_piece_percent": 38, "daylight_through_a_10_nm_film_percent": 43, "width_of_hyperbolic_range_eV": 0.0, "absorption_of_a_small_sphere_in_water_um2_per_um3": {"400 to 700 nm": 17, "700 to 1350 nm": 6.9}, "mean_interband_ε2_from_800_to_2500_nm": 38}, "structure": {"cell": {"a": 5.99, "c": 28.853}, "sites": [["Ca", "4d", 0, 0.5, 0.25], ["Au", "2a", 0, 0, 0], ["Au", "2b", 0, 0, 0.5], ["Au", "4e", 0, 0, 0.2076], ["Au", "8g", 0, 0.5, 0.1043], ["Al", "16m", 0.2497, 0.2497, 0.1561], ["Al", "16m", 0.2494, 0.2494, 0.4478], ["Si", "4e", 0, 0, 0.2929]], "relaxed_in": "r²SCAN", "starting_structure": "a guess, made by putting other elements into another crystal's structure, and relaxing or resizing it with learned potentials"}, "ground_state": {"method": "r²SCAN", "program": "dft", "energy_above_hull_meV_per_atom": 0, "magnetic_order": "none"}, "notes_on_the_results": {"notes": ["The free electrons' plasma energy is 4.43 eV (5.0 across c and 3.1 along c). The plasmon is given for light polarised across c, where the crystal conducts best. That polarisation's ε₁ first rises through zero at 1.93 eV, but with an ε₂ of 7.0 that is too damped to count as a plasmon. The lowest zero that is sharp, or has little loss, is the plasmon at 15.32 eV.", "Up to 8 eV, the mean ε₂ of the transitions between bands has a local peak of 19 at 3.3 eV. For light polarised across c, the ε₂ of the transitions between bands is already over 1 at 0.3 eV, the lowest energy that is looked at, so no onset is given. A clear window, in which it stays under 1 just above the plasmon, is looked for only where the plasmon lies under 5 eV.", "At 633 nm, by axis, ε is 0.93 + 7.4i across c and −0.73 + 5.0i along c.", "Between 0.5 and 5 eV, a small sphere of it in water absorbs with its most prominent peak at 1.86 eV, where its cross-section for each volume is 32 μm² per μm³ and ε is −3.9 + 4.9i for the polarisation that absorbs most. By 5 eV that cross-section has risen further, to 75. The sphere's plasmon needs ε₁ near −3.5 and a small ε₂.", "From 0.3 eV, the lowest energy that is looked at, to 0.47 eV, ε₁ is negative for one polarisation and positive for another, and that is the widest of several such stretches. But to count as hyperbolic it has to be larger in size than ε₂ in both, and no such range is 0.05 eV wide. Within that stretch it comes nearest at 0.34 eV, where ε is −233 + 231i across c and 34 + 199i along c."]}, "run_times": {"this_property": ["r²SCAN single point with independent-particle optics (28 atoms, 128 k-points, 64-point k-mesh for the optics, 276 bands, k·p interpolation between the k-points): 85 s on 16 vCPUs (Intel Xeon)."]}}